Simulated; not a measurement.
{"formula": "Zn(H2SO4)2(HSO4)2", "space_group": "P2_1/c", "property": "relaxed structure and formation energy", "method": {"name": "r²SCAN+rVV10", "program": "dft", "known_error": "On molecular and organic crystals with hydrogen in our tests, none with a Hubbard U, it put 14 formation energies 0.1 eV per atom below their measured enthalpies, and made volumes 5% too small, on average. Its competing phases and elements may have used any of our builds. Put on one zero, their energies agreed within 0.13 meV per atom in nine of ten, but about one magnetic run in fifty ended in another state."}, "notes": ["A learned potential took the relaxation's first steps, and DFT finished it. No distortion of lower symmetry was looked for, except any that an order of spins or orbitals brings, so the crystal may be unstable against one.", "The hull is built from a list of measured and predicted phases of these elements, in the same method. Most of those were relaxed by a learned potential and then loosely by DFT, which in a few left the potential's cell as it was.", "The formation energy leaves out zero-point energy, which matters with so much hydrogen.", "A label such as H1 counts that element's sites, in the structure's order.", "The formation energy is relative to hcp Zn, H₂ molecules, orthorhombic S₈ and O₂ molecules.", "Our list of phases has no other structure of this formula, so none was compared.", "The gap in r²SCAN+rVV10 is typically 20 to 30% too narrow, by our tests."], "structure": {"cell": {"a": 4.983, "b": 15.278, "c": 7.689, "beta": 104.29}, "sites": [["Zn", "2a", 0, 0, 0], ["H", "4e", 0.1707, 0.2308, 0.7989], ["H", "4e", 0.2811, 0.5257, 0.0963], ["H", "4e", 0.4421, 0.7385, 0.8622], ["S", "4e", 0.1361, 0.6666, 0.2484], ["S", "4e", 0.4232, 0.0853, 0.7611], ["O", "4e", 0.0274, 0.1079, 0.1729], ["O", "4e", 0.0503, 0.2357, 0.3656], ["O", "4e", 0.2691, 0.0398, 0.5848], ["O", "4e", 0.2833, 0.5639, 0.7041], ["O", "4e", 0.2964, 0.6289, 0.135], ["O", "4e", 0.3023, 0.0596, 0.9068], ["O", "4e", 0.3236, 0.7162, 0.4056], ["O", "4e", 0.3726, 0.1787, 0.717]], "relaxed_in": "r²SCAN+rVV10", "before_relaxation": {"source": "a calculated one from the Materials Project", "space_group": "P2_1/c", "cell": {"a": 5.026, "b": 15.24, "c": 7.945, "beta": 104.23}, "sites": [["Zn", "2a", 0, 0, 0], ["H", "4e", 0.1902, 0.2359, 0.8115], ["H", "4e", 0.2834, 0.5231, 0.1098], ["H", "4e", 0.4267, 0.7375, 0.8439], ["S", "4e", 0.1244, 0.6644, 0.2443], ["S", "4e", 0.4261, 0.0874, 0.7726], ["O", "4e", 0.0274, 0.1061, 0.1722], ["O", "4e", 0.0703, 0.2283, 0.3727], ["O", "4e", 0.2761, 0.043, 0.6011], ["O", "4e", 0.2848, 0.565, 0.6917], ["O", "4e", 0.287, 0.6255, 0.1389], ["O", "4e", 0.3006, 0.0618, 0.9105], ["O", "4e", 0.3039, 0.7198, 0.3891], ["O", "4e", 0.3829, 0.1813, 0.7325]]}}, "values": {"formation_energy_eV_per_atom": -1.324, "energy_above_hull_meV_per_atom": 0, "cohesive_energy_eV_per_atom": 4.05, "band_gap_eV": 6.3, "gap_is_direct": false, "least_direct_gap_eV": 6.51, "density_g_per_cm3": 2.67, "volume_Å3_per_atom": 10.5, "magnetic_order": "none", "dimensions_of_bonding": 1, "is_polar": false, "nearest_neighbours_Å": {"H–O": 1.0, "S–O": 1.44, "Zn–O": 2.04}, "neighbours": {"Zn": "6 O (2 at 2.04, 2 at 2.08 and 2 at 2.10 Å) [ZnO₆ octahedron, angles 86 to 94°]", "H1, H2 and H3": "1 O at 1.00 to 1.02 Å, facing 1 O at 1.53 to 1.60 Å (O–H···O 173 to 174°)", "S1 and S2": "4 O at 1.44 to 1.55 Å", "O1, O4 and O6": "1 S at 1.44 to 1.46 Å and 1 Zn at 2.04 to 2.10 Å (S–O–Zn 135 to 151°)", "O2, O3 and O7": "1 H at 1.00 to 1.02 Å and 1 S at 1.53 to 1.55 Å", "O5 and O8": "1 S at 1.44 to 1.47 Å"}, "lowest_mixture_of_other_formulas": [{"formula": "H2SO4", "space_group": "P2_1/c", "share_of_atoms": 0.518, "formation_energy_eV_per_atom": -1.233, "structure_is_from": "the Materials Project"}, {"formula": "Zn(HSO4)2", "space_group": "P2_1/c", "share_of_atoms": 0.481, "formation_energy_eV_per_atom": -1.418, "structure_is_from": "the Materials Project"}], "energy_above_that_mixture_meV_per_atom": -2}, "notes_on_the_results": {"notes": ["Through its 6 O, Zn shares corners with 6 S. Through its 4 O, S1 shares a corner with 1 Zn. Through its 4 O, S2 shares corners with 2 Zn.", "The strongest bonds, judged by their lengths, form chains, and the shortest contact between those is H–O at 1.53 Å. Between atoms other than H it is O–O at 2.54 Å.", "The relaxed crystal is itself among the listed phases, one from the Materials Project, and the Materials Project or the COD lists a sample in its space group.", "No moments survive from a start with parallel spins.", "The band gap is indirect, from the zone-boundary point k = (0.5, 0.5, −0.5) to Γ. The least direct gap lies at Γ. Here k is in the reciprocal axes of the conventional cell."]}, "run_times": {"relaxation_and_ground_state": ["The learned potential PET-MAD, first guess at the structure, which DFT may not use (54 atoms): 19 s on 4 vCPUs (AMD EPYC).", "r²SCAN+rVV10 single point (54 atoms, 16 k-points, spin-polarised): 20 s on 16 vCPUs (AMD EPYC).", "r²SCAN+rVV10 relaxation, 2 runs (54 atoms): 23 s (72 k-points, 2 steps) and 39 s (16 k-points, 11 steps) on 16 vCPUs (AMD EPYC).", "r²SCAN+rVV10 single point with band energies, 2 runs (54 atoms, 20 k-points): 11 s (bands at 11 k-points) and 26 s (bands at 41 k-points) on 16 vCPUs (AMD EPYC).", "Together these used 33 vCPU-minutes."]}}